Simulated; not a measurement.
{"formula": "La2Cu2O2TeS", "space_group": "P4mm", "property": "point defect", "of": {"defect": "Pr on La's site", "site": ["La", "1b", 0.5, 0.5, 0.2725]}, "method": {"name": "r²SCAN supercell at one k-point, searched from several starting structures in PBEsol, corrected for its size, and set against HSE06's band edges, with the 4f electrons of Pr held in the core, as many as Pr³⁺ has", "program": "VASP 6.6.1, with our DFT code for the band edges and the permittivity, and pydefect 0.10.1 for the correction", "known_error": "This sort of defect wasn't checked systematically, but donors' levels deeper than 0.1 eV were 0.4 eV from measured ones on average, and anion vacancies' 0.6 eV; any level at which the 4f shell of Pr gains or loses an electron is missing, and so is any charge that needs one; formation energies were 0.5 eV off for Schottky and Frenkel pairs, nearly all in halides, and a like calculation of neutral oxygen vacancies was 0.8 eV off."}, "notes": ["O₂ is taken as no richer than at 1000 K and 1 bar, and all else is at 0 K.", "An electron that might trap itself beside it wasn't sought. Only the nearest neighbours are listed, so longer bonds may be left out.", "The remaining notes are on the crystal's structure and ground state.", "r²SCAN puts Cu's and Ag's filled d levels too high, so such a compound's gap is typically 0.6 to 1.1 eV too narrow, and can close.", "With spin–orbit coupling a gap in r²SCAN is usually too narrow, so it needn't be nearer the real one than the gap without."], "caution": "Some of these results are doubtful; see the notes after them.", "values": {"host_band_gap_eV": 2.3, "stable_charges": [0], "transition_levels": [], "formation_energy_with_fermi_level_at_valence_band_top_eV": {"0": 0.07}, "formation_energy_with_fermi_level_in_mid_gap_eV": 0.07, "growth_for_these_energies": {"favours_the_defect": "most", "chemical_potentials_from_elements_at_0_K_eV": {"Pr": -4.54, "La": -4.87}, "in_equilibrium_with": ["the phases into which the crystal would decompose, in its place", "solid La₂O₂S from the Materials Project", "solid Pr₂O₂S from the Materials Project"]}}, "structure": {"cell": {"a": 4.075, "c": 9.011}, "sites": [["La", "1a", 0, 0, 0], ["La", "1b", 0.5, 0.5, 0.2725], ["Cu", "2c", 0.5, 0, 0.6798], ["O", "2c", 0.5, 0, 0.1371], ["Te", "1a", 0, 0, 0.488], ["S", "1b", 0.5, 0.5, 0.8194]], "relaxed_in": "r²SCAN", "starting_structure": "a calculated one from the Open Quantum Materials Database"}, "ground_state": {"method": "r²SCAN", "program": "our DFT code", "energy_above_hull_meV_per_atom": 25, "magnetic_order": "none"}, "notes_on_the_results": {"notes": ["Charges from +2 to −2 were calculated, in a supercell of 64 atoms whose images lie 11.5 Å apart. There, at one mean-value k-point, away from Γ, VASP relaxed 14 defect structures with PBEsol, and then, with r²SCAN, the best at each charge that the defect held. A relaxation stops, often at its first step in the second functional, once it is predicted to gain under 4 meV more in the first or 8 meV in the second, and that gain is counted. One that runs out of steps may have up to 50 meV left. The size correction (after Kumagai and Oba) uses a static permittivity of 17 to 23 by axis. Of two sites it is on the one that is lowest at a charge of 0, by 0.03 eV in PBEsol. Its other charges were started only there, and on another site its levels may differ.", "Aligned by the mean electrostatic potential, HSE06's valence-band top lies 0.49 eV below r²SCAN's, and its conduction-band bottom 0.20 eV above r²SCAN's, whose gap is 1.62 eV with the supercell's settings. These values leave out spin–orbit coupling, which narrows the ground state's gap by 0.13 eV. Unless it is said below, a deep level stays put while those edges move, so its depth changes by that edge's shift.", "The defect is neutral at every Fermi level, with no level in the gap.", "At a charge of 0, it has 4 O at 2.36 Å, where La had 4 O at 2.37 Å.", "The competing phases have Pr only as trivalent, so a real phase with another valence could raise the defect's least cost. These energies put the crystal 25 meV per atom above its competing phases of other formulas, which is within the functional's error, so it is taken as level with them, which narrows the chemical potentials' range or fixes them.", "The 4f electrons of Pr are held in the core, so any band edge, level or trapping that they would bring is left out. Much of the conduction-band bottom lies on La, whose 4f levels r²SCAN misplaces, so the defect's levels are less sure than usual."]}, "run_times": {"this_property": ["Our DFT code, r²SCAN single point (8 atoms, 64 k-points): 10 s on 4 vCPUs (AMD EPYC).", "Our DFT code, HSE06 single point with band energies (8 atoms, 64 k-points, bands at 1 k-point): 45 s on 16 vCPUs (AMD EPYC).", "Our DFT code, r²SCAN single point with band energies (8 atoms, 128 k-points, bands at 4 k-points): 12 s on 4 vCPUs (AMD EPYC).", "Our DFT code, r²SCAN DFPT Γ-point phonons, permittivity and Born charges with their ground state (8 atoms, 100 k-points, 324-point k-mesh for the density and further k-points of its own for the field's response): 37 s on 16 vCPUs (AMD EPYC).", "pydefect, finite-size charge corrections, 11 runs: 2 to 3 s each on 4 vCPUs, summing to 27 s.", "Its runs, timed or not, include those on the perfect crystal, and any on an element, but not those behind its hull of competing phases."]}}